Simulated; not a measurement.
{"formula": "FeAsS", "space_group": "P2_1/c", "property": "point defect", "of": {"defect": "Se on S's site"}, "method": {"name": "r²SCAN supercell at one k-point, searched from several starting structures in PBEsol, corrected for its size, and set against HSE06's band edges", "program": "VASP 6.6.1, with our DFT code for the band edges and the permittivity, and pydefect 0.10.1 for the correction"}, "notes": ["Charges from +2 to −2 were calculated, in a supercell of 72 atoms whose images lie 10.7 Å apart. There, at one mean-value k-point, away from Γ, VASP relaxed 15 defect structures with PBEsol, and then, with r²SCAN, the best at each charge that the defect held. A relaxation stops, often at its first step in the second functional, once it is predicted to gain under 4 meV more in the first or 8 meV in the second, and that gain is counted. One that runs out of steps may have up to 50 meV left. The size correction (after Kumagai and Oba) uses a static permittivity of 29 to 33 by axis.", "An electron that might trap itself beside it wasn't sought. Only the nearest neighbours are listed, so longer bonds may be left out. HSE06 may make the gap of a non-magnetic compound of Fe far too wide, as it does pyrite's by over 1 eV, so levels may lie nearer one edge or both than is given. The edges' error also passes into the formation energies of charged states, and of those with a shallow or localised carrier."], "structure": {"cell": {"a": 5.697, "b": 5.643, "c": 5.714, "beta": 111.72}, "sites": [["Fe", "4e", 0.2126, 0.0087, 0.2038], ["As", "4e", 0.3527, 0.6304, 0.1288], ["S", "4e", 0.1523, 0.1304, 0.8225]], "relaxed_in": "r²SCAN", "starting_structure": "a measured one from the Crystallography Open Database"}, "values": {"host_band_gap_eV": 1.28, "stable_charges": [0], "transition_levels": [], "formation_energy_with_fermi_level_at_valence_band_top_eV": {"0": 0.37}, "formation_energy_with_fermi_level_in_mid_gap_eV": 0.37, "growth_for_these_energies": {"favours_the_defect": "most", "chemical_potentials_from_elements_at_0_K_eV": {"Se": -0.45, "S": -0.7}, "in_equilibrium_with": ["elemental As", "solid FeS from the Materials Project", "solid FeAs₂ from the Materials Project", "solid Fe₄Se₅ from our own calculations"]}}, "ground_state": {"method": "r²SCAN", "program": "our DFT code", "energy_above_hull_meV_per_atom": 5, "magnetic_order": "none"}, "notes_on_the_results": {"notes": ["Aligned by the mean electrostatic potential, HSE06's valence-band top lies 0.34 eV below r²SCAN's, and its conduction-band bottom 0.13 eV above r²SCAN's, whose gap is 0.81 eV with the supercell's settings. Unless it is said below, a deep level stays put while those edges move, so its depth changes by that edge's shift.", "The defect is neutral at every Fermi level, with no level in the gap.", "At a charge of 0, it has 3 Fe at 2.27 Å and 1 As at 2.43 Å, where S had 3 Fe at 2.17 to 2.21 Å and 1 As at 2.37 Å.", "These energies put the crystal 5 meV per atom above its competing phases of other formulas, which is within the functional's error, so it is taken as level with them, which narrows the chemical potentials' range or fixes them.", "The remaining notes are on the crystal's structure and ground state.", "At its size, the gap in r²SCAN is typically 20 to 40% too narrow, by our tests, and can be under half the real one."], "on_the_method": {"known_error": "This sort of defect wasn't checked systematically, but donors' levels deeper than 0.1 eV were 0.4 eV from measured ones on average, and anion vacancies' 0.6 eV; formation energies were 0.5 eV off for Schottky and Frenkel pairs, nearly all in halides, and a like calculation of neutral oxygen vacancies was 0.8 eV off."}}, "run_times": {"this_property": ["Our DFT code, r²SCAN single point (12 atoms, 48 k-points): 8 s on 4 vCPUs (AMD EPYC).", "Our DFT code, HSE06 single point with band energies (12 atoms, 96 k-points, bands at 7 k-points): 3.3 min on 16 vCPUs (AMD EPYC).", "Our DFT code, HSE06 single point (12 atoms, 96 k-points): 1.8 min on 16 vCPUs (AMD EPYC).", "Our DFT code, r²SCAN single point with band energies (12 atoms, 5×5×5 k-mesh, bands at 4 k-points): 16 s on 4 vCPUs (AMD EPYC).", "Our DFT code, r²SCAN DFPT Γ-point phonons, permittivity and Born charges with their ground state (12 atoms, 150 k-points, further k-points of its own for the field's response): 57 s on 16 vCPUs (AMD EPYC).", "pydefect, finite-size charge corrections, 12 runs: 2 to 5 s each on 4 vCPUs (AMD EPYC), summing to 32 s.", "Its runs, timed or not, include those on the perfect crystal, and any on an element, but not those behind its hull of competing phases."]}}